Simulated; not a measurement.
{"material": "amorphous Ba₀.₈Ti₀.₂O₁.₂ on 4H-SiC", "family": "amorphous insulators on GaN and silicon carbide", "design": {"channel": "4H-SiC", "host": "Ba", "guest": "Ti", "share": 0.2, "nitrogen": 0}, "what": "one cell of amorphous Ba₀.₈Ti₀.₂O₁.₂", "formula": "Ba32Ti8O48", "method": "Quenched from the melt with the learned potential PET-MAD, which also gave the vibrations, and relaxed with its cell in r²SCAN (our DFT code). The gap with vibrations is from one snapshot, so its difference from the gap at rest is noisy. A gap is at Γ. It passes over one filled level for every 20 anions, and up to as many empty ones that are spread over fewer than ten atoms. The optical permittivity is from r²SCAN in VASP.", "check_against_measurements": {"summary": "Barriers for holes were compared with 18 photoemission values from three groups, mostly of simple oxides on GaN. A change of insulator within one group's values was 0.63 eV off, against 1.03 eV for predicting no change, but among the metal oxides alone it was hardly better than predicting no change. Barriers for electrons failed the same check (1.6 eV off, no better than no change), and oxynitrides, the interface's own dipole and the other properties are unchecked.", "properties": {"barrier for holes": {"bar": "missed, with an error in a change of 0.63 eV, where 0.5 was allowed and predicting no change gives 1.03", "least_change_taken_as_resolved": "0.65 eV"}}, "failed": {"barrier for electrons": "an error in a change of 1.63 eV, against a bar of 0.50 and 1.60 for predicting no change"}}, "known_limit": "Against 12 measured cases on GaN and SiC, ten of this method's conduction edges were within about 0.8 eV, as often high as low. MgO's was about 3 eV too low, and that of an oxide of Al and Ti 1.5 eV too high. So a change in the barrier for electrons between insulators was no better than predicting none.", "caveats": ["By our own rule, a cell is partly crystallised if its cations' strongest Bragg peak is over half a perfect crystal's. Glassy ones have 0.15 to 0.4 of it, and some lie between.", "The hybrid's gaps of these glasses can miss those of real films by about 2 eV either way. Silica's is 9.9 eV against a measured 8.9 (Afanas'ev and Stesmans, 2000), and MgO's barriers on GaN are 2.3 eV for holes and 0.1 for electrons, against a measured 1.2 and 2.8 (Supardan and colleagues, 2019)."], "quench_ps": 13.8, "partly_crystallised": false, "density_g_cm3": 4.814, "optical_permittivity_zz": 3.431, "gap_ev": {"r2scan": 2.955, "hse06": 3.847, "dielectric_dependent_pbe0": 4.911, "dielectric_dependent_pbe0_with_vibrations": 4.759}, "cations": {"Ba": {"anions_around": 5.125, "median_bond_angstrom": 2.689}, "Ti": {"anions_around": 4.0, "median_bond_angstrom": 1.812}}, "largest_force_left_ev_angstrom": 0.251, "structure_from_learned_potential": {"lattice_angstrom": [[12.485, 0.0, 0.0], [0.0, 12.485, 0.0], [0.0, 0.0, 12.485]], "sites_fractional": [["Ti", 0.7845, 0.7886, 0.1417], ["O", 0.0668, 0.9622, 0.4519], ["Ba", 0.9381, 0.533, 0.24], ["Ba", 0.3605, 0.9014, 0.1776], ["O", 0.5579, 0.0884, 0.6822], ["Ba", 0.4008, 0.1452, 0.8044], ["Ba", 0.6828, 0.2186, 0.8145], ["O", 0.8321, 0.1368, 0.3867], ["O", 0.2897, 0.0002, 0.7425], ["O", 0.1192, 0.8062, 0.8134], ["O", 0.038, 0.9861, 0.0584], ["Ti", 0.8949, 0.2432, 0.3063], ["O", 0.3477, 0.341, 0.301], ["O", 0.4156, 0.7191, 0.2482], ["O", 0.0246, 0.5526, 0.4214], ["Ba", 0.5879, 0.9021, 0.9579], ["O", 0.2548, 0.5097, 0.5277], ["O", 0.4988, 0.0508, 0.2541], ["Ba", 0.6553, 0.1559, 0.5042], ["Ba", 0.9471, 0.4718, 0.885], ["Ba", 0.3671, 0.1288, 0.3738], ["Ba", 0.74, 0.3345, 0.0946], ["Ba", 0.1194, 0.9499, 0.6637], ["Ba", 0.0602, 0.0493, 0.2517], ["O", 0.8309, 0.7445, 0.0054], ["O", 0.6637, 0.7219, 0.1791], ["O", 0.0658, 0.4346, 0.0598], ["O", 0.3092, 0.9499, 0.4645], ["Ba", 0.4533, 0.1789, 0.0872], ["Ba", 0.0635, 0.7949, 0.1069], ["O", 0.7602, 0.6495, 0.4485], ["Ba", 0.7206, 0.7159, 0.6378], ["O", 0.0745, 0.421, 0.7177], ["O", 0.5725, 0.5681, 0.6063], ["Ba", 0.1997, 0.2906, 0.1548], ["Ba", 0.4281, 0.4281, 0.5583], ["Ba", 0.3736, 0.8513, 0.6485], ["O", 0.9859, 0.0412, 0.7734], ["Ba", 0.2584, 0.6225, 0.3484], ["O", 0.7275, 0.9873, 0.8103], ["O", 0.2506, 0.1014, 0.2115], ["O", 0.4235, 0.3752, 0.7598], ["O", 0.6566, 0.1598, 0.0261], ["Ba", 0.2088, 0.0196, 0.9477], ["Ba", 0.8772, 0.0844, 0.9839], ["Ti", 0.1632, 0.5403, 0.0635], ["O", 0.8961, 0.7602, 0.2303], ["O", 0.5447, 0.2986, 0.413], ["O", 0.4293, 0.0127, 0.9781], ["O", 0.8796, 0.1893, 0.1722], ["O", 0.5578, 0.8486, 0.7378], ["Ba", 0.9108, 0.8457, 0.8246], ["Ba", 0.0978, 0.3906, 0.4915], ["Ba", 0.137, 0.6137, 0.6486], ["Ba", 0.2502, 0.3949, 0.8558], ["Ti", 0.7436, 0.635, 0.9486], ["O", 0.2605, 0.805, 0.9976], ["O", 0.3104, 0.6778, 0.7829], ["O", 0.2962, 0.4872, 0.0563], ["Ti", 0.6347, 0.966, 0.6989], ["O", 0.9143, 0.8174, 0.6287], ["O", 0.5999, 0.6592, 0.9462], ["O", 0.784, 0.5176, 0.0195], ["Ba", 0.6917, 0.0721, 0.2211], ["O", 0.6915, 0.9398, 0.5674], ["O", 0.1305, 0.6084, 0.1853], ["O", 0.7565, 0.9263, 0.1092], ["Ba", 0.4901, 0.5855, 0.1198], ["Ba", 0.7071, 0.4662, 0.4665], ["Ba", 0.8822, 0.0127, 0.5613], ["Ti", 0.1876, 0.8829, 0.423], ["O", 0.7985, 0.6259, 0.8159], ["O", 0.1774, 0.8492, 0.2815], ["O", 0.1306, 0.6159, 0.9371], ["O", 0.2674, 0.2243, 0.9571], ["O", 0.7859, 0.2108, 0.6377], ["O", 0.1843, 0.7647, 0.508], ["Ba", 0.9652, 0.2366, 0.7256], ["Ba", 0.5787, 0.721, 0.3656], ["O", 0.5464, 0.3661, 0.1703], ["Ba", 0.946, 0.7394, 0.4387], ["Ti", 0.4883, 0.3794, 0.3029], ["Ba", 0.4954, 0.5737, 0.7882], ["Ti", 0.217, 0.7294, 0.8842], ["O", 0.5145, 0.5166, 0.3465], ["O", 0.8601, 0.2822, 0.8867], ["O", 0.8208, 0.3694, 0.3058], ["O", 0.0385, 0.2622, 0.3278]]}, "structure_after_r2scan": {"lattice_angstrom": [[12.138, 0.004, -0.266], [0.004, 12.788, 0.628], [-0.266, 0.628, 12.361]], "sites_fractional": [["Ti", 0.7741, 0.7586, 0.1784], ["O", 0.1057, 0.9721, 0.4306], ["Ba", 0.9419, 0.5067, 0.2058], ["Ba", 0.3833, 0.8788, 0.1917], ["O", 0.6174, 0.1222, 0.7284], ["Ba", 0.4027, 0.092, 0.768], ["Ba", 0.6444, 0.3112, 0.8002], ["O", 0.9037, 0.251, 0.5073], ["O", 0.3297, 0.0273, 0.5998], ["O", 0.1526, 0.86, 0.892], ["O", 0.9968, 0.0083, 0.0414], ["Ti", 0.9092, 0.2456, 0.361], ["O", 0.3147, 0.4093, 0.3367], ["O", 0.4106, 0.6838, 0.2517], ["O", 0.0221, 0.5339, 0.4005], ["Ba", 0.5487, 0.8563, 0.9612], ["O", 0.2652, 0.4978, 0.586], ["O", 0.4969, 0.0372, 0.2625], ["Ba", 0.6625, 0.1934, 0.5238], ["Ba", 0.93, 0.4539, 0.8627], ["Ba", 0.3512, 0.0989, 0.3904], ["Ba", 0.687, 0.3363, 0.1356], ["Ba", 0.1581, 0.9311, 0.6472], ["Ba", 0.0468, 0.0597, 0.2329], ["O", 0.8302, 0.7268, 0.0449], ["O", 0.7798, 0.6388, 0.265], ["O", 0.0588, 0.4423, 0.0366], ["O", 0.3344, 0.8954, 0.3946], ["Ba", 0.4529, 0.1526, 0.0919], ["Ba", 0.0354, 0.8136, 0.0888], ["O", 0.7728, 0.6447, 0.5015], ["Ba", 0.7303, 0.7315, 0.6514], ["O", 0.059, 0.416, 0.7061], ["O", 0.5285, 0.6659, 0.5957], ["Ba", 0.2099, 0.3223, 0.1761], ["Ba", 0.4689, 0.4664, 0.5713], ["Ba", 0.4198, 0.8392, 0.5856], ["O", 0.9915, 0.0262, 0.7077], ["Ba", 0.2398, 0.6095, 0.3399], ["O", 0.7432, 0.9378, 0.8445], ["O", 0.2415, 0.1313, 0.17], ["O", 0.4695, 0.4302, 0.7831], ["O", 0.675, 0.1548, 0.0791], ["Ba", 0.1929, 0.0531, 0.9698], ["Ba", 0.8215, 0.0944, 0.9542], ["Ti", 0.1573, 0.547, 0.024], ["O", 0.8702, 0.846, 0.2362], ["O", 0.4859, 0.2581, 0.4238], ["O", 0.4076, 0.9956, 0.9862], ["O", 0.8593, 0.1174, 0.3333], ["O", 0.5295, 0.9073, 0.752], ["Ba", 0.9356, 0.855, 0.8125], ["Ba", 0.1264, 0.3841, 0.4987], ["Ba", 0.1244, 0.6159, 0.6468], ["Ba", 0.2597, 0.3908, 0.8138], ["Ti", 0.7544, 0.6252, 0.967], ["O", 0.3602, 0.7235, 0.9598], ["O", 0.2768, 0.7515, 0.7358], ["O", 0.2856, 0.4777, 0.029], ["Ti", 0.6535, 0.983, 0.7278], ["O", 0.9434, 0.8054, 0.6196], ["O", 0.607, 0.6476, 0.9611], ["O", 0.7875, 0.4953, 0.029], ["Ba", 0.6947, 0.0131, 0.2385], ["O", 0.7027, 0.9624, 0.5951], ["O", 0.1317, 0.6155, 0.1413], ["O", 0.639, 0.82, 0.1741], ["Ba", 0.4539, 0.5735, 0.1091], ["Ba", 0.7831, 0.4588, 0.4703], ["Ba", 0.9022, 0.9904, 0.5277], ["Ti", 0.1891, 0.866, 0.3889], ["O", 0.8091, 0.6338, 0.8346], ["O", 0.159, 0.8525, 0.2463], ["O", 0.1396, 0.6301, 0.8884], ["O", 0.2481, 0.2023, 0.8385], ["O", 0.6657, 0.3547, 0.6098], ["O", 0.1691, 0.7473, 0.4767], ["Ba", 0.9826, 0.2254, 0.7142], ["Ba", 0.5879, 0.6757, 0.3736], ["O", 0.4788, 0.3462, 0.1869], ["Ba", 0.9403, 0.7195, 0.4205], ["Ti", 0.4606, 0.3725, 0.3275], ["Ba", 0.4693, 0.619, 0.7969], ["Ti", 0.2373, 0.7472, 0.8751], ["O", 0.5556, 0.4761, 0.3623], ["O", 0.8509, 0.2729, 0.853], ["O", 0.8181, 0.3499, 0.2974], ["O", 0.0467, 0.2672, 0.3105]]}, "run_times": ["r²SCAN and HSE06 on the channel's crystal in our DFT code (8 atoms): 8 s on 16 vCPUs (Intel Xeon).", "melt, quench and vibrations of the glass with PET-MAD, 6 runs (88 atoms): 567 to 1,671 s each on 4 vCPUs (AMD EPYC, Intel Xeon).", "r²SCAN relaxation of the glass in our DFT code, 6 runs (88 atoms): 471 to 1,022 s each on 16 vCPUs (Intel Xeon).", "levels of the glass in our DFT code, once with HSE06 and twice with dielectric-dependent PBE0, 6 runs (88 atoms): 453 to 738 s each on 16 vCPUs (Intel Xeon).", "melt and quench of the insulator on the channel with PET-MAD, 10 runs (268 atoms): 970 to 1,612 s each on 16 vCPUs (AMD EPYC).", "r²SCAN relaxation of the stack in our DFT code, 10 runs (364 atoms): 248 to 932 s each on 16 vCPUs (AMD EPYC, Intel Xeon)."]}